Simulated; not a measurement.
{"formula": "TiBr3", "space_group": "P6_3/mcm", "property": "effective masses", "method": {"name": "r²SCAN+U+rVV10 without spin–orbit coupling or phonons, as the bare bands' conductivity masses, averaged over each edge's carriers at 300 K", "program": "The DFT code and BoltzTraP2 26.3.1"}, "notes": ["A carrier's mass is the harmonic mean over directions.", "The distance to the next band is the least at one k-point, among the states within 0.1 eV of the edge.", "The masses are averaged over magnetic domains.", "Spin–orbit coupling splits a degenerate valence top, and can make the holes' density-of-states mass lighter.", "The moments are held in their order, which a real crystal may have lost at 300 K. Another order, even of nearly the same energy, can halve or double a heavy mass.", "These masses can depend strongly on the U, and with the same U two codes differed by a quarter in one of our tests. Real carriers in such a crystal may hop as small polarons, which are left out.", "The remaining notes are on the crystal's structure and ground state.", "In our tests on five chlorides and bromides, the gap in r²SCAN with a U was up to 1.5 eV too narrow.", "r²SCAN+U+rVV10 can choose the wrong magnetic order, or give one to a crystal that really has none.", "A U can give moments to a compound with one d electron that really has none, as it does the metal SrVO₃, and VO₂, whose ions really pair."], "caution": "Some of these results are doubtful; see the notes after them.", "structure": {"cell": {"a": 6.584, "c": 6.174}, "sites": [["Ti", "2b", 0, 0, 0], ["Br", "6g", 0.315, 0, 0.25]], "relaxed_in": "r²SCAN+U+rVV10 (U = 1.4 eV on Ti)", "starting_structure": "a calculated one from the Materials Cloud three-dimensional crystals database, as copied in the data set Massive Atomic Diversity"}, "values": {"electron_mass_mₑ": 6.9, "electron_masses_by_direction_mₑ": {"in the ab plane": 16, "along c": 3.2}, "electron_density_of_states_mass_mₑ": 14, "effective_density_of_conduction_states_at_300_K_per_cm3": 1.3e+21, "distance_to_the_next_conduction_band_of_its_spin_eV": 0.0, "hole_mass_mₑ": 2.7, "hole_masses_by_direction_mₑ": {"in the ab plane": 14, "along c": 1.0}, "hole_density_of_states_mass_mₑ": 5.9, "effective_density_of_valence_states_at_300_K_per_cm3": 3.6e+20, "distance_to_the_next_valence_band_of_its_spin_eV": 0.0}, "ground_state": {"method": "r²SCAN+U+rVV10", "program": "dft", "energy_above_hull_meV_per_atom": 20, "magnetic_order": "antiferromagnetic"}, "notes_on_the_results": {"notes": ["Two bands of one spin meet at the conduction bottom.", "Two bands of one spin meet at the valence top.", "The magnetic cell is twice as large as the crystal's primitive cell. That folds the bands, so the next band can be the same one, brought from another wavevector.", "The remaining notes are on the crystal's structure and ground state.", "The crystal lies 20 meV per atom above another structure of this formula, a measured one (COD 1535702) in space group P-1."], "on_the_method": {"known_error": "We have no test on magnets or on bands as narrow as its electrons', whose masses depend strongly on the functional and the U, and whose real carriers often hop as small polarons."}}, "run_times": {"this_property": ["r²SCAN+U+rVV10 single point with band energies, 6 runs (16 atoms, 90 k-points, spin-polarised): from 10 s (bands at 1 k-point) to 54 s (bands at 320 k-points) on 16 vCPUs (AMD EPYC), summing to 3.4 min.", "BoltzTraP2, band interpolation and Boltzmann transport (16 atoms, 12 bands, 426 irreducible k-points): 5 s on 4 vCPUs (AMD EPYC).", "Together these used 54 vCPU-minutes."]}}